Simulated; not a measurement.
{"formula": "Ca2YCu4Ge4", "space_group": "Immm", "property": "optical response and colour of a metal", "method": {"name": "r²SCAN", "program": "dft", "known_error": "In our tests on 21 metals, its reflectance near 633 nm missed the measured one by 4 percentage points in the median, but by 19 to 28 in copper, TiN and AuAl₂, and in an earlier test by 38 in VN."}, "notes": ["The spectrum is that of independent particles, without local fields or spin–orbit coupling. The free electrons' damping isn't calculated, but taken as 0.1 eV. The transitions between bands are smeared by 0.1 eV, and their lifetimes, which would smooth peaks and dips, are left out.", "A reflectance is a flat surface's at normal incidence, and the colour is that of its mirror reflection in daylight. They and ε are means over polarisations. The film is free-standing and has that mean ε, and the sunlight is AM1.5G. The sphere is far smaller than the wavelength, and a value for a range is a mean over photon energy. The dip is the lowest clear local minimum from 390 to 750 nm, and its place is only rough.", "r²SCAN puts the filled d bands of Cu too high, so any transitions from them begin too low, in a true metal by some tenths of an eV.", "The lowest plasmon is taken as the first energy at which ε₁ rises through zero with an ε₂ under 2, or under 5 if that zero is sharp. The strongest peak of energy loss can lie far higher. Over 8 eV ε₁ often grazes zero, so the plasmon can be many eV wide, and another zero could have counted. Its energy hasn't been tested against measurement."], "structure": {"cell": {"a": 4.232, "b": 6.669, "c": 13.858}, "sites": [["Ca", "4i", 0, 0, 0.3715], ["Y", "2b", 0, 0.5, 0.5], ["Cu", "8l", 0, 0.1866, 0.1696], ["Ge", "4g", 0, 0.3093, 0], ["Ge", "4j", 0.5, 0, 0.2182]], "relaxed_in": "r²SCAN", "starting_structure": "a calculated one, made by putting other elements into a structure from the Materials Project or the Crystallography Open Database and relaxing it with the learned potential PET-OMat"}, "values": {"unscreened_plasma_energy_of_free_electrons_eV": 3.76, "least_unscreened_plasma_energy_over_polarisations_eV": 2.94, "polarisation_of_plasmon_and_onset": "along a", "lowest_plasmon_eV": 15.12, "interband_onset_eV": null, "reflectance_percent": {"450 nm": 40, "550 nm": 41, "633 nm": 43, "650 nm": 44}, "permittivity_at_633_nm": {"ε1": 2.2, "ε2": 13}, "dip_in_reflectance": {"wavelength_nm": 520, "reflectance_percent": 39}, "interband_ε2": {"0.5 eV": 44, "0.75 eV": 33, "1 eV": 21, "1.25 eV": 17, "1.5 eV": 14, "2 eV": 12, "3 eV": 13, "5 eV": 7.6}, "colour_CIELAB": {"L*": 70, "a*": 3, "b*": 1, "C*": 3}, "sunlight_absorbed_by_an_opaque_piece_percent": 50, "daylight_through_a_10_nm_film_percent": 36, "width_of_hyperbolic_range_eV": 0.0, "absorption_of_a_small_sphere_in_water_um2_per_um3": {"400 to 700 nm": 16, "700 to 1350 nm": 8.4}, "mean_interband_ε2_from_800_to_2500_nm": 24}, "ground_state": {"method": "r²SCAN", "program": "dft", "energy_above_hull_meV_per_atom": 30, "magnetic_order": "none"}, "notes_on_the_results": {"notes": ["The free electrons' plasma energy is 3.76 eV (4.2 along a, 2.9 along b and 4.0 along c). The plasmon is given for light polarised along a, where the crystal conducts best. That polarisation's ε₁ first rises through zero at 1.71 eV, but with an ε₂ of 13 that is too damped to count as a plasmon. The lowest zero that is sharp, or has little loss, is the plasmon at 15.12 eV.", "Up to 8 eV, the mean ε₂ of the transitions between bands has a local peak of 16 at 3.4 eV. For light polarised along a, the ε₂ of the transitions between bands is already over 1 at 0.3 eV, the lowest energy that is looked at, so no onset is given. A clear window, in which it stays under 1 just above the plasmon, is looked for only where the plasmon lies under 5 eV.", "At 633 nm, depending on the polarisation, it reflects 42% along a, 41% along b and 47% along c, a contrast of 6 points.", "The absorption of a small sphere of it in water has no strong, clear peak between 0.5 and 5 eV, but rises to 70 μm² per μm³ by 5 eV. The sphere's plasmon needs ε₁ near −3.5 and a small ε₂.", "From 3.56 eV to 4.21 eV, ε₁ is negative for one polarisation and positive for another, and that is the widest of several such stretches. But to count as hyperbolic it has to be larger in size than ε₂ in both, and no such range is 0.05 eV wide. Within that stretch it comes nearest at 4.04 eV, where ε is 0.57 + 10i along a, −7.3 + 11i along b and 0.22 + 11i along c."]}, "run_times": {"this_property": ["r²SCAN single point with independent-particle optics (11 atoms, 320 k-points, 160-point k-mesh for the optics, 156 bands, k·p interpolation between the k-points): 1.9 min on 4 vCPUs (AMD EPYC)."]}}